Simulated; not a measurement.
{"formula": "Sc4Bi3Se", "space_group": "Cmmm", "property": "orbital make-up of the electronic states", "method": {"name": "r²SCAN+rVV10, with Löwdin's projections of the states", "program": "our DFT code", "known_error": "In our tests on 61 crystals, our DFT code and VASP agreed within 0.05 eV on a centre and 1 point on a share nine times in ten, but another choice of orbitals often changes a share by 10 to 60% of itself, and typically moves a centre by 0.1 eV, or by 0.3 for an early metal's d and 0.7 for a metal's p."}, "notes": ["Our DFT code projects the states on free atoms' orbitals, made orthogonal by Löwdin's method, and our own script averages over energy, so counts and shares are approximate.", "A shell's centre is the mean energy of the middle 80% of its filled states, over all its element's atoms, and its marks are the means around their 10% and 90% points. Its count includes its share of the bonds, so a formally empty shell has one too.", "Energies are from the Fermi level, and states are counted down to −17 eV. A shell may have gaps between its marks, so its centre is a mean and needn't be a level. Weight in a distant band can pull a mark far out, and the centre too.", "Densities of states are of both spins, and are converged to about 5%, except beside narrow peaks and in dips. Those at the Fermi level are averaged over about 0.1 eV, so beside a steep edge they take in its tail.", "The rest of the states lies in shells that aren't named, such as most elements' outer s, or in no orbital, as between the atoms. Most metals' empty p shells aren't projected on, so their neighbours' counts and shares take in part of that weight.", "The d shell of Sc is wide enough to take in part of the neighbours' states, so its weight in the filled states and at the Fermi level can be too high.", "These states are calculated without spin–orbit coupling, which would split Bi 6p and Se 4p."], "values": {"filled_shells": {"Sc 3d": {"electrons_per_atom": 1.8, "centre_eV": -2.63, "lower_mark_eV": -7.1, "upper_mark_eV": -0.6}, "Bi 6s": {"electrons_per_atom": 1.7, "centre_eV": -11.47, "lower_mark_eV": -12.1, "upper_mark_eV": -10.4}, "Bi 6p": {"electrons_per_atom": 4.0, "centre_eV": -2.92, "lower_mark_eV": -4.8, "upper_mark_eV": -1.5}, "Se 4p": {"electrons_per_atom": 4.8, "centre_eV": -4.86, "lower_mark_eV": -5.7, "upper_mark_eV": -3.2}}, "states_at_the_fermi_level_per_eV_per_atom": 0.33, "mean_states_per_eV_per_atom_in_ranges_from_the_fermi_level": {"−1.5 to 0 eV": 0.23, "−0.3 to 0 eV": 0.27, "0 to 0.3 eV": 0.49, "0 to 1.5 eV": 1.28}, "shares_at_the_fermi_level_percent": {"Sc 3d": 83, "Bi 6p": 9, "Se 4p": 2, "the rest": 6}, "states_at_the_fermi_level_per_eV_per_atom_of_its_element": {"Sc 3d": 0.56, "Bi 6s": 0.002, "Bi 6p": 0.076, "Se 4p": 0.041}}, "structure": {"cell": {"a": 8.296, "b": 11.714, "c": 4.135}, "sites": [["Sc", "4g", 0.2391, 0, 0], ["Sc", "4j", 0, 0.2432, 0.5], ["Bi", "2c", 0.5, 0, 0.5], ["Bi", "4e", 0.25, 0.25, 0], ["Se", "2d", 0, 0, 0.5]], "relaxed_in": "r²SCAN+rVV10", "starting_structure": "a calculated one from the Alexandria database"}, "ground_state": {"method": "r²SCAN+rVV10", "program": "our DFT code", "energy_above_hull_meV_per_atom": 38, "magnetic_order": "none"}, "notes_on_the_results": {"notes": ["Within 1.5 eV of the Fermi level the density of states, per eV and atom and averaged over about 0.1 eV, is highest (2.77) at +1.40 eV. Within 1.5 eV of the Fermi level it is lowest (0.13) at −0.65 eV."]}, "run_times": {"this_property": ["Our DFT code, r²SCAN+rVV10 single point with density of states (8 atoms, 324 k-points, 1,600-point k-mesh for the density of states): 21 s on 16 vCPUs (AMD EPYC)."]}}